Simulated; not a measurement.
{"material": "amorphous Hf₀.₅Nb₀.₅O₁.₆₄N₀.₄₁ on GaN", "family": "amorphous insulators on GaN and silicon carbide", "design": {"channel": "GaN", "host": "Nb", "guest": "Hf", "share": 0.5, "nitrogen": 0.2}, "what": "one periodic stack of amorphous Hf₀.₅Nb₀.₅O₁.₆₄N₀.₄₁ and GaN(0001), with two interfaces", "formula": "Ga120Hf18Nb18H18N136O66", "method": "Quenched from the melt with the learned potential PET-MAD, and partly relaxed in r²SCAN with the channel's inner planes held. The barriers use this stack's line-up, HSE06 edges for the channel, and dielectric-dependent PBE0 edges for the vibrating glass. The channel is two mirrored halves, whose backs are capped with hydrogen and face each other across a gap.", "check_against_measurements": {"summary": "Barriers for holes were compared with 18 photoemission values from three groups, mostly of simple oxides on GaN. A change of insulator within one group's values was 0.63 eV off, against 1.03 eV for predicting no change, but among the metal oxides alone it was hardly better than predicting no change. Barriers for electrons failed the same check (1.6 eV off, no better than no change), and oxynitrides, the interface's own dipole and the other properties are unchecked.", "properties": {"barrier for holes": {"bar": "missed, with an error in a change of 0.63 eV, where 0.5 was allowed and predicting no change gives 1.03", "least_change_taken_as_resolved": "0.65 eV"}}, "failed": {"barrier for electrons": "an error in a change of 1.63 eV, against a bar of 0.50 and 1.60 for predicting no change"}}, "known_limit": "Against 12 measured cases on GaN and SiC, ten of this method's conduction edges were within about 0.8 eV, as often high as low. MgO's was about 3 eV too low, and that of an oxide of Al and Ti 1.5 eV too high. So a change in the barrier for electrons between insulators was no better than predicting none.", "caveats": ["By our own rule, a cell is partly crystallised if its cations' strongest Bragg peak is over half a perfect crystal's. Glassy ones have 0.15 to 0.4 of it, and some lie between.", "The hybrid's gaps of these glasses can miss those of real films by about 2 eV either way. Silica's is 9.9 eV against a measured 8.9 (Afanas'ev and Stesmans, 2000), and MgO's barriers on GaN are 2.3 eV for holes and 0.1 for electrons, against a measured 1.2 and 2.8 (Supardan and colleagues, 2019)."], "against_photoemission": "This very pair wasn't compared. In the check's HfO₂ on GaN, the barrier for holes is 0.31 eV above the median of 2 series of measurements (whose values span 1.3 eV). Nitrogen moves the valence edge, and this design may miss by another amount.", "quench_ps": 14.1, "partly_crystallised": false, "strongest_bragg_peak_of_the_cations": 0.305, "barriers_ev": {"electrons": 0.661, "holes": -0.031}, "r2scan_gap_at_one_k_point_ev": 1.962, "largest_force_left_ev_angstrom": 0.103, "structure_from_learned_potential": {"lattice_angstrom": [[9.567, 5.524, 0.0], [-9.567, 5.524, 0.0], [0.0, 0.0, 46.567]], "sites_fractional": [["Ga", 0.9967, 0.5017, 0.6009], ["Ga", 0.1627, 0.8323, 0.6025], ["Ga", 0.9966, 0.0012, 0.6029], ["Ga", 0.1643, 0.3357, 0.6011], ["Ga", 0.3335, 0.669, 0.6009], ["Ga", 0.3346, 0.1697, 0.6023], ["Ga", 0.4975, 0.5003, 0.603], ["Ga", 0.6655, 0.8359, 0.6015], ["Ga", 0.497, 0.0008, 0.6021], ["Ga", 0.6646, 0.3348, 0.6035], ["Ga", 0.831, 0.6674, 0.6019], ["Ga", 0.8304, 0.1692, 0.603], ["N", 0.165, 0.6673, 0.5883], ["N", 0.329, 0.0001, 0.5893], ["N", 0.1656, 0.1671, 0.5897], ["N", 0.3324, 0.5008, 0.5879], ["N", 0.4981, 0.836, 0.5879], ["N", 0.5002, 0.3359, 0.5889], ["N", 0.6645, 0.6673, 0.5891], ["N", 0.8328, 0.004, 0.5889], ["N", 0.6644, 0.1687, 0.5887], ["N", 0.8296, 0.5, 0.5885], ["N", 0.9973, 0.8356, 0.5889], ["N", 0.9967, 0.3337, 0.5886], ["Ga", 0.1666, 0.6668, 0.5464], ["Ga", 0.3328, 0.9999, 0.5469], ["Ga", 0.1666, 0.1663, 0.547], ["Ga", 0.3337, 0.5002, 0.5464], ["Ga", 0.4998, 0.8339, 0.5463], ["Ga", 0.5006, 0.3339, 0.5469], ["Ga", 0.6662, 0.6665, 0.5469], ["Ga", 0.8335, 0.0009, 0.5468], ["Ga", 0.6666, 0.1672, 0.5469], ["Ga", 0.8323, 0.4995, 0.5466], ["Ga", 0.9997, 0.8338, 0.5468], ["Ga", 0.9992, 0.3329, 0.5466], ["N", 0.0, 0.5, 0.533], ["N", 0.1667, 0.8333, 0.533], ["N", 0.0, 0.0, 0.533], ["N", 0.1667, 0.3333, 0.533], ["N", 0.3333, 0.6667, 0.533], ["N", 0.3333, 0.1667, 0.533], ["N", 0.5, 0.5, 0.533], ["N", 0.6667, 0.8333, 0.533], ["N", 0.5, 0.0, 0.533], ["N", 0.6667, 0.3333, 0.533], ["N", 0.8333, 0.6667, 0.533], ["N", 0.8333, 0.1667, 0.533], ["Ga", 0.0, 0.5, 0.491], ["Ga", 0.1667, 0.8333, 0.491], ["Ga", 0.0, 0.0, 0.491], ["Ga", 0.1667, 0.3333, 0.491], ["Ga", 0.3333, 0.6667, 0.491], ["Ga", 0.3333, 0.1667, 0.491], ["Ga", 0.5, 0.5, 0.491], ["Ga", 0.6667, 0.8333, 0.491], ["Ga", 0.5, 0.0, 0.491], ["Ga", 0.6667, 0.3333, 0.491], ["Ga", 0.8333, 0.6667, 0.491], ["Ga", 0.8333, 0.1667, 0.491], ["N", 0.1667, 0.6667, 0.4772], ["N", 0.3333, 1.0, 0.4772], ["N", 0.1667, 0.1667, 0.4772], ["N", 0.3333, 0.5, 0.4772], ["N", 0.5, 0.8333, 0.4772], ["N", 0.5, 0.3333, 0.4772], ["N", 0.6667, 0.6667, 0.4772], ["N", 0.8333, 1.0, 0.4772], ["N", 0.6667, 0.1667, 0.4772], ["N", 0.8333, 0.5, 0.4772], ["N", 0.0, 0.8333, 0.4772], ["N", 1.0, 0.3333, 0.4772], ["Ga", 0.1667, 0.6667, 0.4352], ["Ga", 0.3333, 1.0, 0.4352], ["Ga", 0.1667, 0.1667, 0.4352], ["Ga", 0.3333, 0.5, 0.4352], ["Ga", 0.5, 0.8333, 0.4352], ["Ga", 0.5, 0.3333, 0.4352], ["Ga", 0.6667, 0.6667, 0.4352], ["Ga", 0.8333, 1.0, 0.4352], ["Ga", 0.6667, 0.1667, 0.4352], ["Ga", 0.8333, 0.5, 0.4352], ["Ga", 0.0, 0.8333, 0.4352], ["Ga", 1.0, 0.3333, 0.4352], ["N", 0.0, 0.5, 0.4215], ["N", 0.1667, 0.8333, 0.4215], ["N", 0.0, 0.0, 0.4215], ["N", 0.1667, 0.3333, 0.4215], ["N", 0.3333, 0.6667, 0.4215], ["N", 0.3333, 0.1667, 0.4215], ["N", 0.5, 0.5, 0.4215], ["N", 0.6667, 0.8333, 0.4215], ["N", 0.5, 0.0, 0.4215], ["N", 0.6667, 0.3333, 0.4215], ["N", 0.8333, 0.6667, 0.4215], ["N", 0.8333, 0.1667, 0.4215], ["Ga", 0.0, 0.5, 0.3794], ["Ga", 0.1667, 0.8333, 0.3794], ["Ga", 0.0, 0.0, 0.3794], ["Ga", 0.1667, 0.3333, 0.3794], ["Ga", 0.3333, 0.6667, 0.3794], ["Ga", 0.3333, 0.1667, 0.3794], ["Ga", 0.5, 0.5, 0.3794], ["Ga", 0.6667, 0.8333, 0.3794], ["Ga", 0.5, 0.0, 0.3794], ["Ga", 0.6667, 0.3333, 0.3794], ["Ga", 0.8333, 0.6667, 0.3794], ["Ga", 0.8333, 0.1667, 0.3794], ["N", 0.1667, 0.6667, 0.3657], ["N", 0.3333, 1.0, 0.3657], ["N", 0.1667, 0.1667, 0.3657], ["N", 0.3333, 0.5, 0.3657], ["N", 0.5, 0.8333, 0.3657], ["N", 0.5, 0.3333, 0.3657], ["N", 0.6667, 0.6667, 0.3657], ["N", 0.8333, 1.0, 0.3657], ["N", 0.6667, 0.1667, 0.3657], ["N", 0.8333, 0.5, 0.3657], ["N", 0.0, 0.8333, 0.3657], ["N", 1.0, 0.3333, 0.3657], ["H", 0.3333, 1.0, 0.3438], ["H", 0.1667, 0.1667, 0.3438], ["H", 0.3333, 0.5, 0.3438], ["H", 0.5, 0.8333, 0.3438], ["H", 0.6667, 0.6667, 0.3438], ["H", 0.6667, 0.1667, 0.3438], ["H", 0.8333, 0.5, 0.3438], ["H", 0.0, 0.8333, 0.3438], ["H", 1.0, 0.3333, 0.3438], ["Ga", 0.0026, 0.5028, 0.0007], ["Ga", 0.1706, 0.8374, 0.0065], ["Ga", 0.0011, 0.0094, 0.0005], ["Ga", 0.1694, 0.3402, 0.0021], ["Ga", 0.3413, 0.6722, 0.997], ["Ga", 0.337, 0.1798, 0.9978], ["Ga", 0.5084, 0.5069, 0.9965], ["Ga", 0.6711, 0.8376, 0.9986], ["Ga", 0.5068, 0.0065, 0.9994], ["Ga", 0.6674, 0.3362, 0.004], ["Ga", 0.8362, 0.6653, 0.9978], ["Ga", 0.8342, 0.1726, 0.0015], ["N", 0.1736, 0.6711, 0.0137], ["N", 0.3373, 0.0085, 0.0118], ["N", 0.1694, 0.1721, 0.0139], ["N", 0.3419, 0.5077, 0.0129], ["N", 0.5034, 0.8374, 0.0126], ["N", 0.5015, 0.3402, 0.0142], ["N", 0.6745, 0.6729, 0.0128], ["N", 0.8324, 0.0033, 0.0142], ["N", 0.6669, 0.1683, 0.0156], ["N", 0.8377, 0.5046, 0.0142], ["N", 0.0018, 0.8379, 0.012], ["N", 0.0002, 0.3375, 0.0151], ["Ga", 0.1683, 0.6654, 0.0562], ["Ga", 0.3363, 0.0037, 0.0557], ["Ga", 0.1674, 0.1675, 0.0557], ["Ga", 0.3361, 0.502, 0.055], ["Ga", 0.5006, 0.8333, 0.0549], ["Ga", 0.4994, 0.3349, 0.0556], ["Ga", 0.6671, 0.667, 0.0547], ["Ga", 0.8321, 0.9998, 0.0558], ["Ga", 0.6669, 0.1663, 0.0566], ["Ga", 0.8343, 0.5013, 0.056], ["Ga", 0.9979, 0.8334, 0.0558], ["Ga", 0.9996, 0.3334, 0.0564], ["N", 0.0, 0.5, 0.0695], ["N", 0.1667, 0.8333, 0.0695], ["N", 0.0, 0.0, 0.0695], ["N", 0.1667, 0.3333, 0.0695], ["N", 0.3333, 0.6667, 0.0695], ["N", 0.3333, 0.1667, 0.0695], ["N", 0.5, 0.5, 0.0695], ["N", 0.6667, 0.8333, 0.0695], ["N", 0.5, 0.0, 0.0695], ["N", 0.6667, 0.3333, 0.0695], ["N", 0.8333, 0.6667, 0.0695], ["N", 0.8333, 0.1667, 0.0695], ["Ga", 0.0, 0.5, 0.1115], ["Ga", 0.1667, 0.8333, 0.1115], ["Ga", 0.0, 0.0, 0.1115], ["Ga", 0.1667, 0.3333, 0.1115], ["Ga", 0.3333, 0.6667, 0.1115], ["Ga", 0.3333, 0.1667, 0.1115], ["Ga", 0.5, 0.5, 0.1115], ["Ga", 0.6667, 0.8333, 0.1115], ["Ga", 0.5, 0.0, 0.1115], ["Ga", 0.6667, 0.3333, 0.1115], ["Ga", 0.8333, 0.6667, 0.1115], ["Ga", 0.8333, 0.1667, 0.1115], ["N", 0.1667, 0.6667, 0.1253], ["N", 0.3333, 1.0, 0.1253], ["N", 0.1667, 0.1667, 0.1253], ["N", 0.3333, 0.5, 0.1253], ["N", 0.5, 0.8333, 0.1253], ["N", 0.5, 0.3333, 0.1253], ["N", 0.6667, 0.6667, 0.1253], ["N", 0.8333, 1.0, 0.1253], ["N", 0.6667, 0.1667, 0.1253], ["N", 0.8333, 0.5, 0.1253], ["N", 0.0, 0.8333, 0.1253], ["N", 1.0, 0.3333, 0.1253], ["Ga", 0.1667, 0.6667, 0.1673], ["Ga", 0.3333, 1.0, 0.1673], ["Ga", 0.1667, 0.1667, 0.1673], ["Ga", 0.3333, 0.5, 0.1673], ["Ga", 0.5, 0.8333, 0.1673], ["Ga", 0.5, 0.3333, 0.1673], ["Ga", 0.6667, 0.6667, 0.1673], ["Ga", 0.8333, 1.0, 0.1673], ["Ga", 0.6667, 0.1667, 0.1673], ["Ga", 0.8333, 0.5, 0.1673], ["Ga", 0.0, 0.8333, 0.1673], ["Ga", 1.0, 0.3333, 0.1673], ["N", 0.0, 0.5, 0.1811], ["N", 0.1667, 0.8333, 0.1811], ["N", 0.0, 0.0, 0.1811], ["N", 0.1667, 0.3333, 0.1811], ["N", 0.3333, 0.6667, 0.1811], ["N", 0.3333, 0.1667, 0.1811], ["N", 0.5, 0.5, 0.1811], ["N", 0.6667, 0.8333, 0.1811], ["N", 0.5, 0.0, 0.1811], ["N", 0.6667, 0.3333, 0.1811], ["N", 0.8333, 0.6667, 0.1811], ["N", 0.8333, 0.1667, 0.1811], ["Ga", 0.0, 0.5, 0.2231], ["Ga", 0.1667, 0.8333, 0.2231], ["Ga", 0.0, 0.0, 0.2231], ["Ga", 0.1667, 0.3333, 0.2231], ["Ga", 0.3333, 0.6667, 0.2231], ["Ga", 0.3333, 0.1667, 0.2231], ["Ga", 0.5, 0.5, 0.2231], ["Ga", 0.6667, 0.8333, 0.2231], ["Ga", 0.5, 0.0, 0.2231], ["Ga", 0.6667, 0.3333, 0.2231], ["Ga", 0.8333, 0.6667, 0.2231], ["Ga", 0.8333, 0.1667, 0.2231], ["N", 0.1667, 0.6667, 0.2368], ["N", 0.3333, 1.0, 0.2368], ["N", 0.1667, 0.1667, 0.2368], ["N", 0.3333, 0.5, 0.2368], ["N", 0.5, 0.8333, 0.2368], ["N", 0.5, 0.3333, 0.2368], ["N", 0.6667, 0.6667, 0.2368], ["N", 0.8333, 1.0, 0.2368], ["N", 0.6667, 0.1667, 0.2368], ["N", 0.8333, 0.5, 0.2368], ["N", 0.0, 0.8333, 0.2368], ["N", 1.0, 0.3333, 0.2368], ["H", 0.3333, 1.0, 0.2587], ["H", 0.1667, 0.1667, 0.2587], ["H", 0.3333, 0.5, 0.2587], ["H", 0.5, 0.8333, 0.2587], ["H", 0.6667, 0.6667, 0.2587], ["H", 0.6667, 0.1667, 0.2587], ["H", 0.8333, 0.5, 0.2587], ["H", 0.0, 0.8333, 0.2587], ["H", 1.0, 0.3333, 0.2587], ["O", 0.9882, 0.8349, 0.6903], ["O", 0.7066, 0.9965, 0.7664], ["Hf", 0.3299, 0.8584, 0.7074], ["O", 0.5144, 0.2078, 0.9157], ["Nb", 0.883, 0.0759, 0.935], ["O", 0.6602, 0.1836, 0.6878], ["O", 0.0719, 0.1209, 0.862], ["Hf", 0.1414, 0.3634, 0.7699], ["O", 0.814, 0.1763, 0.6432], ["O", 0.5016, 0.6849, 0.7563], ["Nb", 0.2, 0.5219, 0.938], ["N", 0.3598, 0.052, 0.6968], ["O", 0.3536, 0.0118, 0.8524], ["O", 0.4295, 0.3398, 0.701], ["Nb", 0.5418, 0.5859, 0.7923], ["O", 0.5738, 0.7408, 0.9046], ["O", 0.8219, 0.1787, 0.9618], ["O", 0.9307, 0.5862, 0.7542], ["N", 0.4439, 0.2045, 0.7542], ["Hf", 0.0682, 0.1136, 0.8198], ["Hf", 0.41, 0.4995, 0.7274], ["O", 0.2565, 0.139, 0.8071], ["O", 0.1531, 0.4135, 0.8647], ["O", 0.6946, 0.0502, 0.9177], ["Nb", 0.2999, 0.1532, 0.7275], ["O", 0.5758, 0.9525, 0.8404], ["Hf", 0.5122, 0.8593, 0.9296], ["O", 0.1527, 0.3873, 0.9652], ["O", 0.2615, 0.7152, 0.8486], ["Nb", 0.4928, 0.1547, 0.6661], ["O", 0.5283, 0.017, 0.9596], ["O", 0.6738, 0.8364, 0.9578], ["O", 0.5578, 0.4918, 0.7633], ["N", 0.5042, 0.8552, 0.6891], ["Nb", 0.3443, 0.0727, 0.7827], ["O", 0.023, 0.5378, 0.9617], ["O", 0.0947, 0.5795, 0.911], ["Hf", 0.6939, 0.6821, 0.9341], ["O", 0.1117, 0.3064, 0.8132], ["N", 0.2418, 0.5417, 0.7415], ["Nb", 0.6557, 0.9908, 0.6638], ["O", 0.0068, 0.3841, 0.6921], ["O", 0.7972, 0.0076, 0.6927], ["N", 0.4413, 0.8729, 0.7431], ["Nb", 0.1578, 0.2797, 0.8875], ["O", 0.0202, 0.1421, 0.7679], ["Hf", 0.9203, 0.4628, 0.7888], ["N", 0.0132, 0.2266, 0.9138], ["O", 0.3331, 0.6595, 0.6407], ["Nb", 0.9859, 0.6952, 0.6665], ["O", 0.1619, 0.6725, 0.6883], ["Nb", 0.8651, 0.966, 0.7704], ["O", 0.9132, 0.6404, 0.8062], ["Hf", 0.3405, 0.0483, 0.893], ["O", 0.6614, 0.3092, 0.9652], ["O", 0.3444, 0.4825, 0.7966], ["O", 0.8591, 0.9091, 0.9132], ["Nb", 0.6601, 0.197, 0.9363], ["O", 0.7659, 0.794, 0.8607], ["O", 0.4948, 0.0465, 0.7995], ["Hf", 0.0661, 0.7858, 0.7724], ["O", 0.1388, 0.9376, 0.9019], ["N", 0.5415, 0.5251, 0.9566], ["O", 0.1754, 0.74, 0.7408], ["Nb", 0.5854, 0.6335, 0.8696], ["N", 0.3188, 0.4998, 0.6873], ["O", 0.4799, 0.4994, 0.6427], ["N", 0.1263, 0.5483, 0.7947], ["O", 0.9816, 0.0019, 0.6429], ["Hf", 0.0402, 0.5317, 0.7252], ["O", 0.4106, 0.7402, 0.804], ["Hf", 0.431, 0.3557, 0.9293], ["O", 0.986, 0.0455, 0.9627], ["O", 0.3082, 0.2299, 0.8943], ["O", 0.8073, 0.3745, 0.9176], ["O", 0.9982, 0.8523, 0.8463], ["O", 0.793, 0.2796, 0.8075], ["O", 0.9801, 0.8985, 0.7923], ["O", 0.1341, 0.8044, 0.6415], ["Hf", 0.1677, 0.51, 0.6642], ["O", 0.8868, 0.5291, 0.6923], ["Hf", 0.6935, 0.0763, 0.8066], ["O", 0.2644, 0.3107, 0.7446], ["Hf", 0.6141, 0.8529, 0.7275], ["N", 0.189, 0.989, 0.7519], ["O", 0.165, 0.3478, 0.641], ["Hf", 0.4979, 0.6658, 0.666], ["N", 0.6487, 0.8465, 0.6416], ["Nb", 0.3239, 0.7118, 0.7663], ["O", 0.5819, 0.6723, 0.7051], ["O", 0.9898, 0.4984, 0.6414], ["Hf", 0.2406, 0.5359, 0.8293], ["Hf", 0.3033, 0.3189, 0.6679], ["O", 0.5869, 0.5154, 0.8992], ["O", 0.3392, 0.2195, 0.9599], ["Nb", 0.9296, 0.5585, 0.9269], ["Nb", 0.8268, 0.7402, 0.8228], ["O", 0.4002, 0.9151, 0.9066], ["O", 0.665, 0.3321, 0.6439], ["N", 0.878, 0.6727, 0.9027], ["N", 0.6398, 0.5762, 0.8286], ["O", 0.2431, 0.8491, 0.7949], ["N", 0.3427, 0.6858, 0.9549], ["O", 0.8553, 0.0345, 0.8138], ["N", 0.1387, 0.1477, 0.6925], ["O", 0.4233, 0.592, 0.853], ["N", 0.5018, 0.0232, 0.643], ["Nb", 0.9711, 0.999, 0.6824], ["Nb", 0.9578, 0.8522, 0.8869], ["O", 0.7231, 0.7743, 0.7921], ["O", 0.8209, 0.8782, 0.7355], ["O", 0.9639, 0.3672, 0.7543], ["O", 0.3616, 0.1981, 0.6426], ["Nb", 0.3872, 0.8816, 0.8315], ["Hf", 0.8288, 0.3431, 0.6691], ["O", 0.8434, 0.6611, 0.6417], ["O", 0.2979, 0.4407, 0.9165], ["O", 0.8463, 0.6554, 0.9575]]}, "structure_after_r2scan": {"lattice_angstrom": [[9.567, 5.524, 0.0], [-9.567, 5.524, 0.0], [0.0, 0.0, 46.567]], "sites_fractional": [["Ga", 0.9966, 0.499, 0.6012], ["Ga", 0.1627, 0.8294, 0.603], ["Ga", 0.9962, 0.9986, 0.6034], ["Ga", 0.1646, 0.3328, 0.6013], ["Ga", 0.333, 0.6661, 0.6013], ["Ga", 0.3345, 0.1668, 0.6024], ["Ga", 0.4974, 0.4976, 0.603], ["Ga", 0.6651, 0.8335, 0.6022], ["Ga", 0.4977, 0.999, 0.6025], ["Ga", 0.6645, 0.3324, 0.6037], ["Ga", 0.8314, 0.6652, 0.6023], ["Ga", 0.8299, 0.1663, 0.6034], ["N", 0.1649, 0.6649, 0.5884], ["N", 0.329, 0.9975, 0.5894], ["N", 0.1655, 0.1644, 0.5897], ["N", 0.3323, 0.4984, 0.588], ["N", 0.4978, 0.8336, 0.5882], ["N", 0.5, 0.3333, 0.5889], ["N", 0.665, 0.6655, 0.5893], ["N", 0.8325, 0.0014, 0.5891], ["N", 0.6646, 0.1668, 0.5887], ["N", 0.8298, 0.4981, 0.5887], ["N", 0.9977, 0.8335, 0.5891], ["N", 0.9967, 0.3313, 0.5887], ["Ga", 0.1667, 0.6666, 0.5467], ["Ga", 0.3328, 0.9995, 0.5471], ["Ga", 0.1665, 0.166, 0.5472], ["Ga", 0.3336, 0.5, 0.5466], ["Ga", 0.4998, 0.8337, 0.5466], ["Ga", 0.5007, 0.3338, 0.547], ["Ga", 0.6664, 0.6664, 0.5471], ["Ga", 0.8334, 0.0006, 0.5471], ["Ga", 0.6666, 0.167, 0.5471], ["Ga", 0.8323, 0.4994, 0.5468], ["Ga", 0.9998, 0.8335, 0.5471], ["Ga", 0.9991, 0.3327, 0.5468], ["N", 0.0, 0.5, 0.533], ["N", 0.1667, 0.8333, 0.533], ["N", 0.0, 0.0, 0.533], ["N", 0.1667, 0.3333, 0.533], ["N", 0.3333, 0.6667, 0.533], ["N", 0.3333, 0.1667, 0.533], ["N", 0.5, 0.5, 0.533], ["N", 0.6667, 0.8333, 0.533], ["N", 0.5, 0.0, 0.533], ["N", 0.6667, 0.3333, 0.533], ["N", 0.8333, 0.6667, 0.533], ["N", 0.8333, 0.1667, 0.533], ["Ga", 0.0, 0.5, 0.491], ["Ga", 0.1667, 0.8333, 0.491], ["Ga", 0.0, 0.0, 0.491], ["Ga", 0.1667, 0.3333, 0.491], ["Ga", 0.3333, 0.6667, 0.491], ["Ga", 0.3333, 0.1667, 0.491], ["Ga", 0.5, 0.5, 0.491], ["Ga", 0.6667, 0.8333, 0.491], ["Ga", 0.5, 0.0, 0.491], ["Ga", 0.6667, 0.3333, 0.491], ["Ga", 0.8333, 0.6667, 0.491], ["Ga", 0.8333, 0.1667, 0.491], ["N", 0.1667, 0.6667, 0.4772], ["N", 0.3333, 1.0, 0.4772], ["N", 0.1667, 0.1667, 0.4772], ["N", 0.3333, 0.5, 0.4772], ["N", 0.5, 0.8333, 0.4772], ["N", 0.5, 0.3333, 0.4772], ["N", 0.6667, 0.6667, 0.4772], ["N", 0.8333, 1.0, 0.4772], ["N", 0.6667, 0.1667, 0.4772], ["N", 0.8333, 0.5, 0.4772], ["N", 0.0, 0.8333, 0.4772], ["N", 1.0, 0.3333, 0.4772], ["Ga", 0.1667, 0.6667, 0.4352], ["Ga", 0.3333, 1.0, 0.4352], ["Ga", 0.1667, 0.1667, 0.4352], ["Ga", 0.3333, 0.5, 0.4352], ["Ga", 0.5, 0.8333, 0.4352], ["Ga", 0.5, 0.3333, 0.4352], ["Ga", 0.6667, 0.6667, 0.4352], ["Ga", 0.8333, 1.0, 0.4352], ["Ga", 0.6667, 0.1667, 0.4352], ["Ga", 0.8333, 0.5, 0.4352], ["Ga", 0.0, 0.8333, 0.4352], ["Ga", 1.0, 0.3333, 0.4352], ["N", 0.0, 0.5, 0.4215], ["N", 0.1667, 0.8333, 0.4215], ["N", 0.0, 0.0, 0.4215], ["N", 0.1667, 0.3333, 0.4215], ["N", 0.3333, 0.6667, 0.4215], ["N", 0.3333, 0.1667, 0.4215], ["N", 0.5, 0.5, 0.4215], ["N", 0.6667, 0.8333, 0.4215], ["N", 0.5, 0.0, 0.4215], ["N", 0.6667, 0.3333, 0.4215], ["N", 0.8333, 0.6667, 0.4215], ["N", 0.8333, 0.1667, 0.4215], ["Ga", 0.0, 0.5, 0.3794], ["Ga", 0.1667, 0.8333, 0.3794], ["Ga", 0.0, 0.0, 0.3794], ["Ga", 0.1667, 0.3333, 0.3794], ["Ga", 0.3333, 0.6667, 0.3794], ["Ga", 0.3333, 0.1667, 0.3794], ["Ga", 0.5, 0.5, 0.3794], ["Ga", 0.6667, 0.8333, 0.3794], ["Ga", 0.5, 0.0, 0.3794], ["Ga", 0.6667, 0.3333, 0.3794], ["Ga", 0.8333, 0.6667, 0.3794], ["Ga", 0.8333, 0.1667, 0.3794], ["N", 0.1667, 0.6667, 0.3657], ["N", 0.3333, 1.0, 0.3657], ["N", 0.1667, 0.1667, 0.3657], ["N", 0.3333, 0.5, 0.3657], ["N", 0.5, 0.8333, 0.3657], ["N", 0.5, 0.3333, 0.3657], ["N", 0.6667, 0.6667, 0.3657], ["N", 0.8333, 1.0, 0.3657], ["N", 0.6667, 0.1667, 0.3657], ["N", 0.8333, 0.5, 0.3657], ["N", 0.0, 0.8333, 0.3657], ["N", 1.0, 0.3333, 0.3657], ["H", 0.3333, 1.0, 0.3438], ["H", 0.1667, 0.1667, 0.3438], ["H", 0.3333, 0.5, 0.3438], ["H", 0.5, 0.8333, 0.3438], ["H", 0.6667, 0.6667, 0.3438], ["H", 0.6667, 0.1667, 0.3438], ["H", 0.8333, 0.5, 0.3438], ["H", 0.0, 0.8333, 0.3438], ["H", 1.0, 0.3333, 0.3438], ["Ga", 0.0022, 0.4997, 0.0004], ["Ga", 0.1702, 0.8344, 0.0061], ["Ga", 0.0005, 0.005, 0.0008], ["Ga", 0.1683, 0.3365, 0.0022], ["Ga", 0.3404, 0.6674, 0.9968], ["Ga", 0.3359, 0.1751, 0.9982], ["Ga", 0.507, 0.5017, 0.9964], ["Ga", 0.6707, 0.8332, 0.9983], ["Ga", 0.5064, 0.0016, 0.9991], ["Ga", 0.6661, 0.3313, 0.0033], ["Ga", 0.8356, 0.6614, 0.9973], ["Ga", 0.8339, 0.1684, 0.0012], ["N", 0.1731, 0.6682, 0.0134], ["N", 0.3375, 0.0048, 0.012], ["N", 0.1685, 0.1687, 0.0141], ["N", 0.3407, 0.5037, 0.013], ["N", 0.5029, 0.833, 0.0126], ["N", 0.5011, 0.3359, 0.0143], ["N", 0.6738, 0.6688, 0.0126], ["N", 0.8318, 0.9997, 0.0143], ["N", 0.6667, 0.1641, 0.0155], ["N", 0.8363, 0.5003, 0.0139], ["N", 0.0011, 0.8338, 0.0123], ["N", 0.9993, 0.3345, 0.0151], ["Ga", 0.1682, 0.6651, 0.056], ["Ga", 0.3363, 0.0032, 0.0556], ["Ga", 0.1673, 0.1673, 0.0557], ["Ga", 0.3358, 0.5014, 0.0549], ["Ga", 0.5006, 0.8328, 0.0547], ["Ga", 0.4996, 0.3347, 0.0555], ["Ga", 0.6671, 0.6666, 0.0545], ["Ga", 0.8318, 0.9994, 0.0557], ["Ga", 0.6668, 0.1659, 0.0564], ["Ga", 0.8338, 0.5006, 0.0557], ["Ga", 0.9977, 0.8328, 0.0557], ["Ga", 0.9993, 0.333, 0.0563], ["N", 0.0, 0.5, 0.0695], ["N", 0.1667, 0.8333, 0.0695], ["N", 0.0, 0.0, 0.0695], ["N", 0.1667, 0.3333, 0.0695], ["N", 0.3333, 0.6667, 0.0695], ["N", 0.3333, 0.1667, 0.0695], ["N", 0.5, 0.5, 0.0695], ["N", 0.6667, 0.8333, 0.0695], ["N", 0.5, 0.0, 0.0695], ["N", 0.6667, 0.3333, 0.0695], ["N", 0.8333, 0.6667, 0.0695], ["N", 0.8333, 0.1667, 0.0695], ["Ga", 0.0, 0.5, 0.1115], ["Ga", 0.1667, 0.8333, 0.1115], ["Ga", 0.0, 0.0, 0.1115], ["Ga", 0.1667, 0.3333, 0.1115], ["Ga", 0.3333, 0.6667, 0.1115], ["Ga", 0.3333, 0.1667, 0.1115], ["Ga", 0.5, 0.5, 0.1115], ["Ga", 0.6667, 0.8333, 0.1115], ["Ga", 0.5, 0.0, 0.1115], ["Ga", 0.6667, 0.3333, 0.1115], ["Ga", 0.8333, 0.6667, 0.1115], ["Ga", 0.8333, 0.1667, 0.1115], ["N", 0.1667, 0.6667, 0.1253], ["N", 0.3333, 1.0, 0.1253], ["N", 0.1667, 0.1667, 0.1253], ["N", 0.3333, 0.5, 0.1253], ["N", 0.5, 0.8333, 0.1253], ["N", 0.5, 0.3333, 0.1253], ["N", 0.6667, 0.6667, 0.1253], ["N", 0.8333, 1.0, 0.1253], ["N", 0.6667, 0.1667, 0.1253], ["N", 0.8333, 0.5, 0.1253], ["N", 0.0, 0.8333, 0.1253], ["N", 1.0, 0.3333, 0.1253], ["Ga", 0.1667, 0.6667, 0.1673], ["Ga", 0.3333, 1.0, 0.1673], ["Ga", 0.1667, 0.1667, 0.1673], ["Ga", 0.3333, 0.5, 0.1673], ["Ga", 0.5, 0.8333, 0.1673], ["Ga", 0.5, 0.3333, 0.1673], ["Ga", 0.6667, 0.6667, 0.1673], ["Ga", 0.8333, 1.0, 0.1673], ["Ga", 0.6667, 0.1667, 0.1673], ["Ga", 0.8333, 0.5, 0.1673], ["Ga", 0.0, 0.8333, 0.1673], ["Ga", 1.0, 0.3333, 0.1673], ["N", 0.0, 0.5, 0.1811], ["N", 0.1667, 0.8333, 0.1811], ["N", 0.0, 0.0, 0.1811], ["N", 0.1667, 0.3333, 0.1811], ["N", 0.3333, 0.6667, 0.1811], ["N", 0.3333, 0.1667, 0.1811], ["N", 0.5, 0.5, 0.1811], ["N", 0.6667, 0.8333, 0.1811], ["N", 0.5, 0.0, 0.1811], ["N", 0.6667, 0.3333, 0.1811], ["N", 0.8333, 0.6667, 0.1811], ["N", 0.8333, 0.1667, 0.1811], ["Ga", 0.0, 0.5, 0.2231], ["Ga", 0.1667, 0.8333, 0.2231], ["Ga", 0.0, 0.0, 0.2231], ["Ga", 0.1667, 0.3333, 0.2231], ["Ga", 0.3333, 0.6667, 0.2231], ["Ga", 0.3333, 0.1667, 0.2231], ["Ga", 0.5, 0.5, 0.2231], ["Ga", 0.6667, 0.8333, 0.2231], ["Ga", 0.5, 0.0, 0.2231], ["Ga", 0.6667, 0.3333, 0.2231], ["Ga", 0.8333, 0.6667, 0.2231], ["Ga", 0.8333, 0.1667, 0.2231], ["N", 0.1667, 0.6667, 0.2368], ["N", 0.3333, 1.0, 0.2368], ["N", 0.1667, 0.1667, 0.2368], ["N", 0.3333, 0.5, 0.2368], ["N", 0.5, 0.8333, 0.2368], ["N", 0.5, 0.3333, 0.2368], ["N", 0.6667, 0.6667, 0.2368], ["N", 0.8333, 1.0, 0.2368], ["N", 0.6667, 0.1667, 0.2368], ["N", 0.8333, 0.5, 0.2368], ["N", 0.0, 0.8333, 0.2368], ["N", 1.0, 0.3333, 0.2368], ["H", 0.3333, 1.0, 0.2587], ["H", 0.1667, 0.1667, 0.2587], ["H", 0.3333, 0.5, 0.2587], ["H", 0.5, 0.8333, 0.2587], ["H", 0.6667, 0.6667, 0.2587], ["H", 0.6667, 0.1667, 0.2587], ["H", 0.8333, 0.5, 0.2587], ["H", 0.0, 0.8333, 0.2587], ["H", 1.0, 0.3333, 0.2587], ["O", 0.9906, 0.8254, 0.6906], ["O", 0.7038, 0.973, 0.7671], ["Hf", 0.3253, 0.8448, 0.7087], ["O", 0.5118, 0.1898, 0.9157], ["Nb", 0.878, 0.0576, 0.9352], ["O", 0.6585, 0.1774, 0.6884], ["O", 0.071, 0.0994, 0.8632], ["Hf", 0.1387, 0.3375, 0.7705], ["O", 0.8116, 0.1688, 0.6434], ["O", 0.499, 0.6657, 0.7565], ["Nb", 0.1995, 0.5089, 0.9378], ["N", 0.3596, 0.04, 0.6973], ["O", 0.3525, 0.9885, 0.8526], ["O", 0.426, 0.3243, 0.7007], ["Nb", 0.539, 0.5653, 0.792], ["O", 0.5711, 0.7233, 0.9046], ["O", 0.8193, 0.1658, 0.9617], ["O", 0.9278, 0.5632, 0.7552], ["N", 0.442, 0.1862, 0.7556], ["Hf", 0.0672, 0.0818, 0.8212], ["Hf", 0.4071, 0.4833, 0.727], ["O", 0.255, 0.1087, 0.8079], ["O", 0.1459, 0.3901, 0.8646], ["O", 0.6919, 0.0361, 0.9176], ["Nb", 0.3, 0.1354, 0.7286], ["O", 0.5756, 0.928, 0.8413], ["Hf", 0.5121, 0.8428, 0.9289], ["O", 0.1473, 0.3732, 0.965], ["O", 0.2634, 0.6911, 0.8491], ["Nb", 0.4902, 0.1456, 0.6666], ["O", 0.5268, 0.0037, 0.9596], ["O", 0.6736, 0.827, 0.9577], ["O", 0.5576, 0.4739, 0.7631], ["N", 0.5025, 0.8466, 0.6899], ["Nb", 0.3463, 0.0485, 0.783], ["O", 0.0231, 0.5298, 0.9615], ["O", 0.094, 0.5634, 0.9105], ["Hf", 0.6897, 0.6669, 0.9336], ["O", 0.1142, 0.2763, 0.8133], ["N", 0.2386, 0.5208, 0.7419], ["Nb", 0.6526, 0.9806, 0.665], ["O", 0.0032, 0.3708, 0.6918], ["O", 0.794, 0.996, 0.6937], ["N", 0.4375, 0.8544, 0.7441], ["Nb", 0.1555, 0.2616, 0.8879], ["O", 0.0172, 0.1185, 0.7665], ["Hf", 0.9172, 0.4376, 0.7894], ["N", 0.0091, 0.2069, 0.914], ["O", 0.3298, 0.6497, 0.6409], ["Nb", 0.9864, 0.6852, 0.6668], ["O", 0.1614, 0.6608, 0.6889], ["Nb", 0.8638, 0.9438, 0.77], ["O", 0.9139, 0.6201, 0.8074], ["Hf", 0.3398, 0.0308, 0.8927], ["O", 0.6545, 0.2953, 0.965], ["O", 0.3413, 0.4592, 0.7962], ["O", 0.8582, 0.8949, 0.9127], ["Nb", 0.6584, 0.1827, 0.9364], ["O", 0.7643, 0.7716, 0.8606], ["O", 0.4953, 0.0186, 0.7996], ["Hf", 0.0665, 0.7623, 0.7732], ["O", 0.1387, 0.9219, 0.902], ["N", 0.5384, 0.5126, 0.9566], ["O", 0.1727, 0.7174, 0.7417], ["Nb", 0.5859, 0.6075, 0.8689], ["N", 0.3157, 0.487, 0.6873], ["O", 0.4812, 0.4935, 0.6425], ["N", 0.1228, 0.5226, 0.7955], ["O", 0.9782, 0.9934, 0.6432], ["Hf", 0.0375, 0.5114, 0.7259], ["O", 0.4108, 0.7144, 0.8045], ["Hf", 0.4285, 0.3392, 0.9294], ["O", 0.9827, 0.0298, 0.9629], ["O", 0.3078, 0.2139, 0.8945], ["O", 0.8058, 0.3603, 0.918], ["O", 1.0, 0.8479, 0.8452], ["O", 0.7924, 0.2528, 0.8081], ["O", 0.9782, 0.8751, 0.7917], ["O", 0.1353, 0.7961, 0.6418], ["Hf", 0.1655, 0.4994, 0.6644], ["O", 0.8869, 0.52, 0.6926], ["Hf", 0.6936, 0.0502, 0.8075], ["O", 0.2654, 0.2932, 0.7447], ["Hf", 0.6113, 0.8371, 0.728], ["N", 0.193, 0.9665, 0.7521], ["O", 0.1632, 0.3378, 0.641], ["Hf", 0.4947, 0.6546, 0.666], ["N", 0.6459, 0.8379, 0.6423], ["Nb", 0.3225, 0.6888, 0.7668], ["O", 0.5771, 0.6586, 0.705], ["O", 0.9886, 0.4917, 0.6415], ["Hf", 0.2394, 0.5112, 0.8295], ["Hf", 0.2972, 0.3034, 0.6685], ["O", 0.5884, 0.4974, 0.9001], ["O", 0.3351, 0.2056, 0.9601], ["Nb", 0.9301, 0.5459, 0.9263], ["Nb", 0.8274, 0.7211, 0.8227], ["O", 0.3968, 0.8974, 0.907], ["O", 0.6645, 0.326, 0.6439], ["N", 0.8822, 0.66, 0.9015], ["N", 0.6389, 0.5548, 0.8291], ["O", 0.2413, 0.8244, 0.7959], ["N", 0.3425, 0.6724, 0.955], ["O", 0.8564, 0.0092, 0.8138], ["N", 0.1359, 0.1346, 0.6927], ["O", 0.4197, 0.5618, 0.8538], ["N", 0.501, 0.0164, 0.6432], ["Nb", 0.9681, 0.9864, 0.6827], ["Nb", 0.9592, 0.8415, 0.8865], ["O", 0.7208, 0.7507, 0.7923], ["O", 0.8164, 0.8562, 0.7353], ["O", 0.9624, 0.3459, 0.7548], ["O", 0.3597, 0.1888, 0.6426], ["Nb", 0.3869, 0.8581, 0.8322], ["Hf", 0.825, 0.3345, 0.669], ["O", 0.8448, 0.655, 0.642], ["O", 0.294, 0.4226, 0.9168], ["O", 0.8443, 0.6466, 0.9574]]}, "definitions": "The barrier for holes is the channel's valence edge less the insulator's, and that for electrons is the insulator's conduction edge less the channel's. By our own rule, the glass's valence edge passes over one filled level for every 20 anions, which in oxides usually puts it 0.2 to 0.7 eV under the highest, and with nitrogen can put it further. Its conduction edge passes over up to as many empty levels that are spread over fewer than ten atoms.", "run_times": ["r²SCAN and HSE06 on the channel's crystal (4 atoms): 11 s on 16 vCPUs (Intel Xeon).", "melt, quench and vibrations of the glass with PET-MAD, 6 runs (103 atoms): 875 to 1,107 s each on 4 vCPUs (Intel Xeon).", "r²SCAN relaxation of the glass in the DFT code, 6 runs (103 atoms): 410 to 1,751 s each on 16 vCPUs (AMD EPYC, Intel Xeon).", "levels of the glass in the DFT code, once with HSE06 and twice with dielectric-dependent PBE0, 6 runs (103 atoms): 524 to 1,019 s each on 16 vCPUs (Intel Xeon).", "melt and quench of the insulator on the channel with PET-MAD, 10 runs (286 atoms): 669 to 1,629 s each on 16 vCPUs (AMD EPYC, Intel Xeon).", "r²SCAN relaxation of the stack in the DFT code, 10 runs (376 atoms): 386 to 1,459 s each on 16 vCPUs (AMD EPYC, Intel Xeon)."]}